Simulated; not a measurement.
{"formula": "Ca3Cr3N5", "space_group": "P-1", "property": "magnetic ground state among collinear orders", "method": {"name": "r²SCAN", "program": "dft", "known_error": "On metals of V to Ni other than oxides and halides in our tests, it told rightly whether a magnet has a net moment or is an antiferromagnet in 82 of 96, made strong magnets' net moments 14% too large on average, and gave moments to 13 of 22 that have no magnetic order. Its competing phases and elements may have used any of our builds. Put on one zero, their energies agreed within 0.13 meV per atom in nine of ten, but about one magnetic run in fifty ended in another state."}, "notes": ["The moments are spins alone, and a site's is that within a sphere whose radius is about 0.4 of its atom's shortest bond.", "A label such as Cr1 counts that element's sites, in the structure's order.", "Plain r²SCAN's moments in the antiferromagnetic metals that we tested were about right where the measured ones are large, but 1 to 2 μB too high where those are about 2 μB or less. Plain r²SCAN also gives moments, small or large, to many metals that have no magnetic order.", "r²SCAN puts the magnetic metals Cr, Fe and Co too low in energy beside many of their compounds, so this crystal's energy above the hull may be too high."], "caution": "Some of these results are doubtful; see the notes after them.", "values": {"magnetic_order": "antiferromagnetic", "kind_of_order_is_decided_in_this_method": true, "net_moment_μB_per_formula_unit": 0.0, "site_moments_μB": {"Cr1": [1.7, -1.7], "Cr2": [1.74, -1.74], "Cr3": [1.31, -1.31], "N1": [0.09, -0.09], "N3": [0.13, -0.13], "N5": [0.04, -0.04]}, "list_of_orders": [{"order": "the ground state's order (spins opposed in all of the Cr3–Cr3 pairs at 2.47 Å, all of the Cr1–Cr2 pairs at 2.56 Å, none at 3.10 Å, none of the Cr1–Cr3 pairs at 3.31 Å, none of the Cr2–Cr3 pairs at 3.39 Å, all at 3.71 Å and all of the Cr1–Cr2 pairs at 3.79 Å)", "energy_meV_per_magnetic_atom": -157}, {"order": "spins opposed in all of the Cr3–Cr3 pairs at 2.47 Å, all of the Cr1–Cr2 pairs at 2.56 Å, none at 3.10 Å, all of the Cr1–Cr3 pairs at 3.31 Å, all of the Cr2–Cr3 pairs at 3.39 Å, none at 3.71 Å and all of the Cr1–Cr2 pairs at 3.79 Å", "energy_meV_per_magnetic_atom": -87}, {"order": "spins opposed in all of the Cr3–Cr3 pairs at 2.47 Å, all of the Cr1–Cr2 pairs at 2.56 Å, all at 3.10 Å, all of the Cr1–Cr3 pairs at 3.31 Å, all of the Cr2–Cr3 pairs at 3.39 Å, none at 3.71 Å and none of the Cr1–Cr2 pairs at 3.79 Å", "energy_meV_per_magnetic_atom": -38}, {"order": "parallel spins (1.0 to 1.6 μB on Cr)", "energy_meV_per_magnetic_atom": 0}]}, "structure": {"cell": {"a": 5.682, "b": 6.9, "c": 8.255, "alpha": 107.7, "beta": 104.54, "gamma": 96.08}, "sites": [["Ca", "2i", 0.1549, 0.1654, 0.2025], ["Ca", "2i", 0.1659, 0.3645, 0.8818], ["Ca", "2i", 0.3153, 0.924, 0.6081], ["Cr", "2i", 0.2063, 0.4594, 0.5674], ["Cr", "2i", 0.3748, 0.6215, 0.2947], ["Cr", "2i", 0.4011, 0.8191, 0.9693], ["N", "2i", 0.1034, 0.5665, 0.3765], ["N", "2i", 0.26, 0.032, 0.9031], ["N", "2i", 0.2595, 0.7252, 0.1085], ["N", "2i", 0.3397, 0.2117, 0.511], ["N", "2i", 0.4632, 0.6073, 0.7939]], "relaxed_in": "r²SCAN", "starting_structure": "a calculated one from the Materials Project"}, "ground_state": {"method": "r²SCAN", "program": "dft", "energy_above_hull_meV_per_atom": 110}, "notes_on_the_results": {"notes": ["By their coarse meshes of k-points, the list's energies can be several meV off.", "Spins are opposed in all of the Cr3–Cr3 pairs at 2.47 Å and in all of the Cr1–Cr1 pairs at 2.53 Å. The spins form alternating (111) layers, 1.5 Å apart. The pairs that N bridges at over 140° are Cr–N–Cr at 3.71 Å (155°) and 3.79 Å (169°), all opposed.", "This is the lowest state found from 58 collinear starts. The list's distances and energies, per Cr, are from rougher runs with fewer k-points, on one structure close to the final one. With the two compared states relaxed and with the full k-points, this state lies 129 meV per Cr below parallel spins. The list leaves out further states, from −27 up.", "Without a U, r²SCAN may turn an insulating nitride with moments into a metal: in our tests HSE06 opened a gap of over 0.3 eV in 12 of 40 such metals."]}}